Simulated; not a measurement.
{"formula": "Y2Ru3Ir", "space_group": "R-3m", "property": "orbital make-up of the electronic states", "method": {"name": "r²SCAN, with Löwdin's projections of the states", "program": "our DFT code", "known_error": "In our tests on 61 crystals, our DFT code and VASP agreed within 0.05 eV on a centre and 1 point on a share nine times in ten, but another choice of orbitals often changes a share by 10 to 60% of itself, and typically moves a centre by 0.1 eV, or by 0.3 for an early metal's d and 0.7 for a metal's p."}, "notes": ["Our DFT code projects the states on free atoms' orbitals, made orthogonal by Löwdin's method, and our own script averages over energy, so counts and shares are approximate.", "A shell's centre is the mean energy of the middle 80% of its filled states, over all its element's atoms, and its marks are the means around their 10% and 90% points. Its count includes its share of the bonds, so a formally empty shell has one too.", "Energies are from the Fermi level, and states are counted down to −12 eV, or −17 for Y 4d. A shell may have gaps between its marks, so its centre is a mean and needn't be a level. Weight in a distant band can pull a mark far out, and the centre too.", "Densities of states are of both spins, and are converged to about 5%, except beside narrow peaks and in dips. Those at the Fermi level are averaged over about 0.1 eV, so beside a steep edge they take in its tail.", "The rest of the states lies in shells that aren't named, such as most elements' outer s, or in no orbital, as between the atoms. Most metals' empty p shells aren't projected on, so their neighbours' counts and shares take in part of that weight.", "The d shell of Y is wide enough to take in part of the neighbours' states, so its weight in the filled states and at the Fermi level can be too high.", "These states are calculated without spin–orbit coupling, which would split Ir 5d."], "caution": "The crystal's structure or ground state is in some doubt; see the notes after the results.", "structure": {"cell": {"a": 5.242, "c": 13.384}, "sites": [["Y", "6c", 0, 0, 0.3768], ["Ru", "9d", 0.5, 0, 0.5], ["Ir", "3a", 0, 0, 0]], "relaxed_in": "r²SCAN", "starting_structure": "a calculated one from the Alexandria database"}, "values": {"filled_shells": {"Y 4d": {"electrons_per_atom": 2.1, "centre_eV": -2.4, "lower_mark_eV": -4.5, "upper_mark_eV": -0.6}, "Ru 4d": {"electrons_per_atom": 7.3, "centre_eV": -2.47, "lower_mark_eV": -4.5, "upper_mark_eV": -0.5}, "Ir 5d": {"electrons_per_atom": 7.9, "centre_eV": -2.88, "lower_mark_eV": -4.5, "upper_mark_eV": -0.7}}, "states_at_the_fermi_level_per_eV_per_atom": 0.77, "mean_states_per_eV_per_atom_in_ranges_from_the_fermi_level": {"−1.5 to 0 eV": 1.11, "−0.3 to 0 eV": 1.11, "0 to 0.3 eV": 0.77, "0 to 1.5 eV": 0.79}, "shares_at_the_fermi_level_percent": {"Ru 4d": 65, "Ir 5d": 20, "Y 4d": 10, "the rest": 6}, "states_at_the_fermi_level_per_eV_per_atom_of_its_element": {"Y 4d": 0.23, "Ru 4d": 1.0, "Ir 5d": 0.91}}, "ground_state": {"method": "r²SCAN", "program": "our DFT code", "energy_above_hull_meV_per_atom": 22, "magnetic_order": "antiferromagnetic", "kind_of_order_is_decided_in_this_method": false}, "notes_on_the_results": {"notes": ["Within 1.5 eV of the Fermi level the density of states, per eV and atom and averaged over about 0.1 eV, is highest (1.32) at −0.45 eV. Within 1.5 eV of the Fermi level it is lowest (0.62) at +0.75 eV.", "The remaining notes are on the crystal's structure and ground state.", "The crystal lies 22 meV per atom above another structure of this formula, one built by analogy with a form of Y₂IrAl₃, in space group P6_3/mmc.", "The magnetic order is undecided, since the lowest states are too close to rank with confidence. Only some starts reach its moments, and DFT often gives such a metal moments that the real one lacks, so this one's may not be real."]}, "run_times": {"this_property": ["Our DFT code, r²SCAN single point with density of states (12 atoms, 8×8×8 k-mesh, 15×15×15 k-mesh for the density of states, spin-polarised): 51 s on 16 vCPUs (AMD EPYC)."]}}